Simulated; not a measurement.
{"formula": "Sc2RuZn2", "space_group": "I4/mmm", "property": "orbital make-up of the electronic states", "method": {"name": "r²SCAN, with Löwdin's projections of the states", "program": "our DFT code", "known_error": "In our tests on 61 crystals, our DFT code and VASP agreed within 0.05 eV on a centre and 1 point on a share nine times in ten, but another choice of orbitals often changes a share by 10 to 60% of itself, and typically moves a centre by 0.1 eV, or by 0.3 for an early metal's d and 0.7 for a metal's p."}, "notes": ["Our DFT code projects the states on free atoms' orbitals, made orthogonal by Löwdin's method, and our own script averages over energy, so counts and shares are approximate.", "A shell's centre is the mean energy of the middle 80% of its filled states, over all its element's atoms, and its marks are the means around their 10% and 90% points. Its count includes its share of the bonds, so a formally empty shell has one too.", "In our tests against measurement (in arXiv:1505.05245 and arXiv:2007.11150), r²SCAN put the d states of Zn and Cd 1.6 to 3.2 eV too high.", "Energies are from the Fermi level, and states are counted down to −12 eV, or −17 for Sc 3d and Zn 3d. A shell may have gaps between its marks, so its centre is a mean and needn't be a level. Weight in a distant band can pull a mark far out, and the centre too.", "Densities of states are of both spins, and are converged to about 5%, except beside narrow peaks and in dips. Those at the Fermi level are averaged over about 0.1 eV, so beside a steep edge they take in its tail.", "The rest of the states lies in shells that aren't named, such as most elements' outer s, or in no orbital, as between the atoms. Most metals' empty p shells aren't projected on, so their neighbours' counts and shares take in part of that weight.", "The d shell of Sc is wide enough to take in part of the neighbours' states, so its weight in the filled states and at the Fermi level can be too high."], "structure": {"cell": {"a": 3.229, "c": 16.26}, "sites": [["Sc", "4e", 0, 0, 0.4066], ["Ru", "2a", 0, 0, 0], ["Zn", "4e", 0, 0, 0.2103]], "relaxed_in": "r²SCAN", "starting_structure": "a calculated one, made by putting other elements into a structure from the Materials Project or the Crystallography Open Database and relaxing it with the learned potential PET-OMat"}, "values": {"filled_shells": {"Sc 3d": {"electrons_per_atom": 2.0, "centre_eV": -2.21, "lower_mark_eV": -4.2, "upper_mark_eV": -0.6}, "Ru 4d": {"electrons_per_atom": 7.5, "centre_eV": -2.42, "lower_mark_eV": -3.5, "upper_mark_eV": -1.4}, "Zn 3d": {"electrons_per_atom": 10.0, "centre_eV": -7.82, "lower_mark_eV": -8.3, "upper_mark_eV": -7.4}}, "states_at_the_fermi_level_per_eV_per_atom": 0.28, "mean_states_per_eV_per_atom_in_ranges_from_the_fermi_level": {"−1.5 to 0 eV": 0.46, "−0.3 to 0 eV": 0.24, "0 to 0.3 eV": 0.37, "0 to 1.5 eV": 0.77}, "shares_at_the_fermi_level_percent": {"Sc 3d": 45, "Ru 4d": 16, "Zn 3d": 1, "the rest": 38}, "states_at_the_fermi_level_per_eV_per_atom_of_its_element": {"Sc 3d": 0.32, "Ru 4d": 0.23, "Zn 3d": 0.006}}, "ground_state": {"method": "r²SCAN", "program": "our DFT code", "energy_above_hull_meV_per_atom": 44, "magnetic_order": "none"}, "notes_on_the_results": {"notes": ["Within 1.5 eV of the Fermi level the density of states, per eV and atom and averaged over about 0.1 eV, is highest (1.41) at +1.25 eV. Within 1.5 eV of the Fermi level it is lowest (0.24) at −0.25 eV."]}, "run_times": {"this_property": ["Our DFT code, r²SCAN single point with density of states (5 atoms, 11×11×11 k-mesh, 21×21×21 k-mesh for the density of states): 13 s on 16 vCPUs (AMD EPYC)."]}}